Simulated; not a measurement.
{"formula": "KGeO(PO4)", "space_group": "Pna2_1", "property": "point defect", "of": {"defect": "V on Ge's site", "site": ["Ge", "4a", 0.1294, 0.498, 0.5641]}, "method": {"name": "r²SCAN supercell at one k-point, searched from several starting structures in PBEsol, relaxed in VASP, given its energies by single points in our DFT code, corrected for its size, and set against HSE06's band edges", "program": "VASP 6.6.1 for the supercells' structures, with our DFT code for their energies, our DFT code for the band edges and the permittivity, and pydefect 0.10.1 for the correction", "known_error": "Twenty-nine levels of Ti to Cu, nearly all in tetrahedral semiconductors, were 0.2 eV from measured ones on average, but both in gaps of over 3.5 eV were 0.8 too high; formation energies were 0.5 eV off for Schottky and Frenkel pairs, nearly all in halides, and a like calculation of neutral oxygen vacancies was 0.8 eV off. All those tests but the oxygen vacancies' had VASP's energies for the supercells, and not our DFT code's. The cells weren't relaxed again in our DFT code, which would usually change the energies only slightly. A capture's relaxation and emission peak are more sensitive to that."}, "notes": ["The remaining notes are on the crystal's structure and ground state.", "The gap in r²SCAN is typically 20 to 30% too narrow, by our tests."], "caution": "Some of these results are doubtful; see the notes after them.", "values": {"host_band_gap_eV": 5.64, "stable_charges": [1, 0, -1], "further_charges_may_be_stable": true, "transition_levels": [{"charges": "+1/0", "above_valence_band_eV": 2.39, "below_conduction_band_eV": 3.25}, {"charges": "0/-1", "above_valence_band_eV": 3.9, "below_conduction_band_eV": 1.74}], "formation_energy_with_fermi_level_at_valence_band_top_eV": {"+1": -2.41, "0": -0.02, "-1": 3.88, "-3": 15.87}, "formation_energy_with_fermi_level_in_mid_gap_eV": -0.02, "growth_for_these_energies": {"favours_the_defect": "most", "chemical_potentials_from_elements_at_0_K_eV": {"V": -6.07, "Ge": -3.25}, "in_equilibrium_with": ["solid KVO(PO₄) from the Materials Project"]}, "unpaired_electrons": {"+1": 0, "0": 1, "-1": 2}, "capture_of_a_carrier": {"charge_before": 1, "captures": "electron", "zero_phonon_line_eV": 3.25, "relaxation_energy_eV": 0.97, "mean_phonon_energy_meV": 98, "huang_rhys_factor": 9.9, "classical_barrier_to_nonradiative_capture_eV": 1.33, "emission_peak_if_radiative_eV": 2.28, "emission_width_at_300_K_eV": 0.74}}, "structure": {"cell": {"a": 12.619, "b": 6.305, "c": 10.069}, "sites": [["K", "4a", 0.1087, 0.1889, 0], ["K", "4a", 0.1192, 0.779, 0.253], ["Ge", "4a", 0.1294, 0.498, 0.5641], ["Ge", "4a", 0.2489, 0.754, 0.8131], ["P", "4a", 0.0024, 0.6668, 0.8144], ["P", "4a", 0.1799, 0.0037, 0.5623], ["O", "4a", 0.0141, 0.4831, 0.4336], ["O", "4a", 0.0172, 0.5262, 0.6899], ["O", "4a", 0.0986, 0.812, 0.837], ["O", "4a", 0.0957, 0.1933, 0.2912], ["O", "4a", 0.1098, 0.1961, 0.5934], ["O", "4a", 0.109, 0.8115, 0.5323], ["O", "4a", 0.2235, 0.4668, 0.4302], ["O", "4a", 0.2298, 0.5465, 0.6881], ["O", "4a", 0.243, 0.46, 0.1773], ["O", "4a", 0.2456, 0.5413, 0.9432]], "relaxed_in": "r²SCAN", "starting_structure": "a measured one from the Crystallography Open Database"}, "ground_state": {"method": "r²SCAN", "program": "our DFT code", "energy_above_hull_meV_per_atom": 0, "magnetic_order": "none"}, "notes_on_the_results": {"notes": ["Charges from +1 to −3 were calculated, in a supercell of 128 atoms whose images lie 11.9 Å apart. There, at one mean-value k-point, away from Γ, VASP relaxed 28 defect structures with PBEsol, and then, with r²SCAN, the best at each charge that the defect held. A relaxation stops, often at its first step in the second functional, once it is predicted to gain under 4 meV more in the first or 8 meV in the second, and that gain is counted. One that runs out of steps may have up to 50 meV left. The size correction (after Kumagai and Oba) uses a static permittivity of 7.8 to 8.9 by axis. Of two sites it is on the one that is lowest at a charge of +1, by 0.35 eV in PBEsol. Its other charges were started only there, and on another site its levels may differ.", "Aligned by the mean electrostatic potential, HSE06's valence-band top lies 0.88 eV below r²SCAN's, and its conduction-band bottom 0.38 eV above r²SCAN's, whose gap is 4.38 eV with the supercell's settings. Unless it is said below, a deep level stays put while those edges move, so its depth changes by that edge's shift.", "The formation energies and levels are from single points in our DFT code with r²SCAN, at the same k-point, on the structures that VASP relaxed: the perfect cell's and the defect's at charges of +1, 0, −1 and −3. The elements' energies are our DFT code's too, as the chemical potentials are. The structures, the spins, the orbitals that decide which states count and the relaxation that follows a capture are VASP's. So are r²SCAN's own gap and band edges above, and the energy by which the perfect crystal traps a carrier, which therefore compares only roughly with the energies here. Any other structure's energy is VASP's, plus the two codes' difference at the nearest of those charges.", "At a charge of +1, it has 6 O at 1.72 to 2.02 Å, where Ge had 6 O at 1.80 to 2.02 Å. At a charge of 0, with one unpaired electron and 93% of the atoms' spin on one V, it has 6 O at 1.77 to 2.06 Å, where Ge had 6 O at 1.80 to 2.02 Å. At a charge of −1, with two unpaired electrons and 95% of the atoms' spin on one V, it has 6 O at 1.89 to 2.09 Å, where Ge had 6 O at 1.80 to 2.02 Å.", "At a charge of +1 the defect can capture an electron from the conduction-band bottom, which frees 3.25 eV. The atoms then move, by 1.8 amu^½ Å in mass-weighted distance, and give 0.97 eV to phonons, so the emission peaks at 2.28 eV. Of that relaxation, 0.38 eV is the correction for the cell's size, mostly for the ions' polarisation beyond it. The motion and its forces are only those within the cell. By the forces that set off that motion, the phonons' mean energy is 98 meV, and so the Huang–Rhys factor is 9.9. That makes the band 0.73 eV wide at half its height in the cold, and 0.74 eV at 300 K. The two states' parabolas cross 1.3 eV up, which is the classical barrier to capture without light. Any error in HSE06's gap passes into these energies. Stiff modes rule the phonons' mean energy, so the Huang–Rhys factor is a lower bound. This isn't the light of a transition within V's own d or f shells, which wasn't calculated. The electron is taken from its band's edge, though by this method it first traps itself in this crystal, by 0.60 eV, which would lower the zero-phonon line by as much. In our tests in GaN, this method's emission peaks were 0.15 to 0.9 eV too low.", "Where V has a partly filled d or f shell, its levels are less sure, since r²SCAN misplaces such a shell. At a charge of −3 a state with two unpaired electrons lay lowest in PBEsol, but had some of its charge in a band. So the one that was kept, with four unpaired electrons, may be an excited state, and that charge more stable than it seems.", "O₂ is taken as no richer than at 1000 K and 1 bar, and all else is at 0 K. With the Fermi level less than 2.41 eV above the valence-band top, or less than 1.76 eV below the conduction-band bottom, its energy is below zero, so it would form until it had pushed the Fermi level back. When neutral it costs about nothing, so it mixes freely with the host.", "Only the nearest neighbours are listed, so longer bonds may be left out. HSE06 often makes so wide a gap too narrow, by a few tenths of an eV or, in the widest, by over 2 eV, so levels may lie further from one edge or both than is given, and one just inside the true gap may be missed. The edges' error also passes into the formation energies of charged states, and of those with a shallow or localised carrier."]}, "run_times": {"this_property": ["Our DFT code, r²SCAN single point (64 atoms, 12 k-points): 59 s on 4 vCPUs (Intel Xeon).", "Our DFT code, HSE06 single point (64 atoms, 12 k-points): 2.4 min on 32 vCPUs (AMD EPYC).", "Our DFT code, r²SCAN single point with band energies (64 atoms, 45 k-points, bands at 4 k-points): 45 s on 16 vCPUs (Intel Xeon).", "Our DFT code, r²SCAN DFPT Γ-point phonons, permittivity and Born charges with their ground state (64 atoms, 12 k-points, further k-points of its own for the field's response): 5.9 min on 16 vCPUs (Intel Xeon).", "pydefect, finite-size charge corrections, 31 runs: 2 to 3 s each on 4 vCPUs, summing to 70 s.", "Our DFT code, r²SCAN single point, 5 runs (128 atoms, 1 k-point): from 61 s (charged cell) to 7.7 min (spin-polarised) on 4 vCPUs (Intel Xeon), summing to 16 min.", "Its runs, timed or not, include those on the perfect crystal, and any on an element, but not those behind its hull of competing phases."]}}